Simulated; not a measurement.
{"formula": "K3Cu3Th2S7", "space_group": "Cmcm", "property": "a calculation that gave no result", "of": "the paramagnet's gap, local moments and mass enhancement, from its d electrons' repulsion", "method": {"name": "DFT+DMFT, starting from the crystal as relaxed in r²SCAN", "program": "Quantum ESPRESSO 7.5", "settings": {"double_counting": "fixed", "bands": "pbesol", "kelvin": 600, "anion_u": true}, "in_general": "Dynamical mean-field theory solves open d shells' density–density repulsion by quantum Monte Carlo, without magnetic order, spin–orbit coupling or correlations between atoms. It starts from DFT, with a fixed U lowering anions' p levels. U is from linear response (±0.5 eV), and J 70% of the atom's. Gaps are mostly within 1 eV of measurement (Fe₂O₃'s is nearly doubled), γ within about threefold. Some Mott insulators stay metallic. This calculation starts from PBEsol's bands. In our tests its gaps on r²SCAN's and PBEsol's bands differed by up to about 0.8 eV, either way. On r²SCAN's its γ was lower in 9 of 10 metals, typically by 15%, and so further below measurement in 8. On r²SCAN's bands over a third of the high-spin oxides of Mn, Fe and Co didn't settle, and so got no values. On PBEsol's, the fluoride MnF₂'s gap is 2 to 4 eV too narrow. Quantum ESPRESSO gives the bands and U. TRIQS gives the orbitals and lattice sums, and w2dynamics the Monte Carlo, which TRIQS repeats. Our own scripts run the loop, fit the self-energy, and derive gaps, masses and γ.", "caveats": ["Its structure was published in Pbcn, which lies within 0.1 Å of Cmcm, the group used here."]}, "notes": ["Its times may leave out other runs that it had begun."], "structure": {"cell": {"a": 4.057, "b": 14.172, "c": 24.698}, "sites": [["K", "4c", 0, 0.0693, 0.25], ["K", "8f", 0, 0.454, 0.5618], ["Cu", "4c", 0, 0.3417, 0.25], ["Cu", "8f", 0, 0.2627, 0.0372], ["Th", "8f", 0, 0.1904, 0.6418], ["S", "4c", 0, 0.7496, 0.25], ["S", "8f", 0, 0.1427, 0.532], ["S", "8f", 0, 0.1819, 0.1196], ["S", "8f", 0, 0.4346, 0.1728]], "relaxed_in": "r²SCAN", "starting_structure": "a calculated one from the Materials Project"}, "notes_on_the_results": {"notes": ["In PBEsol without spin, the d shells of Cu1 and Cu2 have under 0.25 states in the nearest 1.5 eV of the filled bands or of the empty ones. That is this method's cut-off, so it finds no open shell to correlate. Quantum ESPRESSO has an in-house pseudopotential for Th. Th's empty 5f levels are left as plain bands, which may lie too low."]}, "run_times": {"this_calculation": ["Quantum ESPRESSO, PBEsol ground state with its orbital projections (30 atoms): 15 min on 16 vCPUs (Intel Xeon)."]}}